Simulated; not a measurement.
{"material": "K on InAlAs₂(110)", "family": "semiconductors under one contact", "design": {"semiconductor": "InAlAs2", "face": "(110)", "contact": "K"}, "name": "K on InAlAs₂(110)", "semiconductor": "InAlAs2", "semiconductor_face": "(110)", "contact": "K", "contact_structure": "bcc", "contact_space_group": "Im-3m", "spin": "none, so any magnetic order is left out", "terminating_element": null, "segregated_element": null, "method": "Periodic cells of alternating semiconductor and contact, each with two interfaces and its own orientation of the contact, which takes the strain. The learned potential PET-MAD chose each cell's endings and arrangement. Our DFT code then relaxed all but the semiconductor's middle in r²SCAN (PAW, 480 eV). A barrier joins r²SCAN's Fermi level to the bulk's HSE06 band edges through the electrostatic potential in that middle, with spin–orbit coupling in the valence edge. It and the interface energy are means of the cell's two interfaces. The interface energy is against the bulk semiconductor and the strained contact, whose strain energy is the learned potential's, at the chemical potentials given, which are in the middle of any range that is left free, and against the pure element for any added atoms. That with no reservoir has each cell at the potentials that favour it least, of those that the two crystals allow with the difference between the two mixed elements held as given. A relaxation has settled once its forces are under 0.12 eV/Å and the next step promises under 0.03 eV, or once they are under 0.35 eV/Å and two steps have gained under 0.03 eV.", "check_against_measurements": {"summary": "The calculated electron barriers were compared with 84 published values, for cleanly laid metals and a few silicides on 16 semiconductors, and their difference between two semiconductors under one contact was 0.42 eV off (root mean square), or 0.38 eV without two partly finished cases. Diamond, SiC, GaN and ZnO were then set aside, as their barriers had been 0.6 to 1.2 eV off in separate checks of changing the contact, and on the other eleven it was 0.30 eV off, against 0.58 eV for predicting none, with barriers that were 0.16 eV too low on average, and nearly 0.4 eV on ZnS, ZnTe and CdTe. The difference between two contacts on one III–V crystal was worse than predicting none, and so was that between two nitrides or other such compounds on Si or Ge. On Ge, counting a later comparison, six of the seven contacts that were calculated under 0.35 eV measure 0.49 to 0.60. The ordered alloys, InAs, GaSb, AlSb, AlP, BP, BAs, BeTe, CdSe, the polar faces of CdS, compound contacts on any of these but Si and Ge, hole barriers, interface energies and the effect of changing the face are unchecked.", "properties": {"electron barrier": {"bar": "missed, with an error in a change of 0.42 eV, against a bar of 0.40 and 1.50 for predicting no change, once two partly finished cases are counted", "least_change_taken_as_resolved": "0.45 eV"}}, "failed": {"a barrier's change between two contacts on one III–V crystal": "an error in a change of 0.22 eV, against a bar of 0.40 and 0.17 for predicting no change", "a barrier's change between two nitrides or other such compounds on Si or Ge": "an error in a change of 0.36 eV, against a bar of 0.40 and 0.26 for predicting no change"}}, "notes": ["arsenic's chemical potential is against its layers as r²SCAN relaxed them, which lie much further apart than in grey arsenic", "every interface is clean and at 0 K; the search lets the outer 3 to 4 Å of each crystal mix, which for a reactive metal can take up most or all of the contact, as that may be only 11 Å thick", "the search is short and can miss the lowest arrangement, and the barriers have no image lowering or band bending", "the k-mesh is shifted to leave out the zone's centre, so states at a band's very edge aren't sampled; a negative barrier means that the Fermi level lies in the band, and its size is rough", "VASP supplied the band edges' small steps from the k-mesh to the true extrema, and the spin–orbit shift", "the two mixed elements' chemical potentials differ as the energies of formation of InAs and AlAs do, or as nearly as the contact allows", "InAlAs₂ is an ordered crystal, which stands for the alloy with equal parts"], "caution": "Some of these results are doubtful; see the notes after them.", "electron_barrier_eV": 0.24, "hole_barrier_eV": 1.12, "hse06_band_gap_eV": 1.36, "interface_energy_J_per_m2": -0.27, "interface_energy_with_no_reservoir_J_per_m2": -0.14, "values_are": "means over the cells", "cells_without_a_result": 0, "barrier_standard_error_eV": 0.31, "barrier_standard_error_is": "from the difference between a cell's two interfaces", "chemical_potentials_against_the_elements_eV": {"In": -0.37, "Al": -0.85, "As": -0.37, "K": 0.0}, "cells": [{"contact_face": "(110)", "contact_strains_percent": [4.4, -6.9], "area_angstrom2": 98.1, "formula": "Al23As49In23K21", "electron_barrier_eV": 0.44, "hole_barrier_eV": 0.92, "interface_energy_J_per_m2": -0.35, "rough_electron_barriers_at_the_semiconductors_upper_and_lower_faces_from_the_field_in_its_middle_eV": [0.99, -0.12], "k_mesh": [4, 2, 1], "largest_force_eV_per_angstrom": 0.054, "relaxation_settled": true, "thickest_mixed_layer_angstrom": 4.7, "contact_atoms": 21, "contact_atoms_over_3.6_angstrom_from_the_semiconductors": 1, "structure_from_the_learned_potential": {"lattice_angstrom": [[4.156, 5.901, 0.0], [-12.467, 5.901, 0.0], [8.299, 1.023, 35.609]], "species": ["As", "As", "Al", "K", "K", "K", "K", "As", "Al", "As", "As", "Al", "K", "As", "As", "As", "As", "In", "In", "In", "In", "Al", "Al", "Al", "Al", "As", "As", "As", "As", "As", "As", "As", "As", "In", "In", "In", "In", "Al", "As", "Al", "As", "Al", "As", "Al", "As", "As", "As", "As", "As", "In", "In", "In", "In", "Al", "As", "Al", "As", "Al", "As", "Al", "As", "As", "As", "As", "As", "In", "In", "In", "In", "Al", "As", "Al", "As", "Al", "As", "Al", "As", "As", "As", "As", "As", "In", "In", "In", "In", "Al", "Al", "Al", "Al", "As", "As", "As", "K", "In", "As", "As", "As", "In", "In", "K", "K", "K", "K", "K", "As", "As", "K", "K", "K", "K", "K", "K", "K", "K", "K", "K"], "cartesian_positions_angstrom": [[-4.478, 6.254, -15.264], [-8.406, 4.938, -13.876], [-6.412, 6.301, -13.866], [-7.633, 9.848, -12.684], [-3.915, 4.365, -12.527], [0.585, 4.363, -12.44], [-3.652, 8.173, -12.326], [-1.972, 1.77, -11.962], [-8.505, 5.985, -11.596], [-10.404, 7.513, -11.689], [-6.375, 7.105, -11.554], [-0.084, 0.766, -10.959], [-0.645, 7.161, -10.521], [-8.467, 4.598, -9.467], [-3.985, 4.695, -9.407], [0.018, 4.527, -9.308], [-8.308, 10.567, -9.434], [-1.988, 2.908, -9.394], [-10.377, 8.889, -9.354], [-6.299, 8.772, -9.43], [-6.212, 3.596, -8.77], [0.053, 5.827, -7.26], [-4.123, 5.913, -7.264], [-8.38, 5.906, -7.266], [-8.307, 11.805, -7.25], [-6.264, 7.222, -7.325], [-2.044, 7.29, -7.349], [-10.392, 7.275, -7.3], [-2.076, 1.324, -7.305], [-8.311, 4.554, -5.194], [-4.156, 4.554, -5.194], [-8.311, 10.455, -5.194], [0.0, 4.554, -5.194], [-6.233, 8.852, -5.194], [-6.233, 2.951, -5.194], [2.078, 2.951, -5.194], [-2.078, 2.951, -5.194], [-8.311, 5.901, -3.117], [-6.233, 7.249, -3.117], [-4.156, 5.901, -3.117], [-2.078, 7.249, -3.117], [4.156, 5.901, -3.117], [-10.389, 7.249, -3.117], [0.0, 5.901, -3.117], [-2.078, 1.348, -3.117], [-8.311, 4.554, -1.039], [-4.156, 4.554, -1.039], [-8.311, 10.455, -1.039], [0.0, 4.554, -1.039], [-6.233, 8.852, -1.039], [-6.233, 2.951, -1.039], [2.078, 2.951, -1.039], [-2.078, 2.951, -1.039], [-8.311, 5.901, 1.039], [-6.233, 7.249, 1.039], [-4.156, 5.901, 1.039], [-2.078, 7.249, 1.039], [4.156, 5.901, 1.039], [-10.389, 7.249, 1.039], [0.0, 5.901, 1.039], [-2.078, 1.348, 1.039], [-8.311, 4.554, 3.117], [-4.156, 4.554, 3.117], [-8.311, 10.455, 3.117], [0.0, 4.554, 3.117], [-6.233, 8.852, 3.117], [-6.233, 2.951, 3.117], [2.078, 2.951, 3.117], [-2.078, 2.951, 3.117], [-8.311, 5.901, 5.194], [-6.233, 7.249, 5.194], [-4.156, 5.901, 5.194], [-2.078, 7.249, 5.194], [4.156, 5.901, 5.194], [-10.389, 7.249, 5.194], [0.0, 5.901, 5.194], [-2.078, 1.348, 5.194], [-8.307, 10.386, 7.184], [-4.161, 4.628, 7.248], [-8.332, 4.554, 7.308], [-0.076, 4.556, 7.314], [-6.204, 8.778, 7.298], [-10.452, 8.835, 7.328], [-2.065, 8.86, 7.352], [-2.36, 2.73, 7.418], [0.58, 6.507, 8.869], [-8.05, 11.514, 9.333], [-3.856, 5.842, 9.371], [-8.335, 5.871, 9.43], [-6.159, 7.147, 9.474], [-1.8, 7.362, 9.543], [-10.356, 7.384, 9.588], [-0.615, 3.144, 10.24], [-6.68, 9.505, 10.573], [2.294, 5.888, 10.623], [-3.596, 4.48, 11.361], [-8.431, 4.511, 11.528], [-5.872, 3.296, 11.695], [-9.774, 9.425, 11.906], [-0.676, 5.723, 12.205], [-4.273, 7.388, 12.341], [-11.328, 6.205, 12.642], [-7.446, 7.013, 12.903], [-2.339, 2.051, 13.144], [0.809, 3.272, 13.974], [-1.613, 8.114, 14.198], [-8.884, 9.262, 15.682], [0.094, 1.625, 16.817], [0.014, 6.012, 15.984], [-3.81, 4.852, 14.823], [-3.97, 9.811, 15.562], [2.037, 4.289, 19.803], [-1.954, 4.107, 19.39], [-2.039, 8.318, 20.506], [-6.116, 6.887, 18.852], [-10.274, 5.34, 19.551]]}, "structure_relaxed_in_r2scan": {"lattice_angstrom": [[4.156, 5.901, 0.0], [-12.467, 5.901, 0.0], [8.37, 0.983, 35.733]], "species": ["As", "As", "Al", "K", "K", "K", "K", "As", "Al", "As", "As", "Al", "K", "As", "As", "As", "As", "In", "In", "In", "In", "Al", "Al", "Al", "Al", "As", "As", "As", "As", "As", "As", "As", "As", "In", "In", "In", "In", "Al", "As", "Al", "As", "Al", "As", "Al", "As", "As", "As", "As", "As", "In", "In", "In", "In", "Al", "As", "Al", "As", "Al", "As", "Al", "As", "As", "As", "As", "As", "In", "In", "In", "In", "Al", "As", "Al", "As", "Al", "As", "Al", "As", "As", "As", "As", "As", "In", "In", "In", "In", "Al", "Al", "Al", "Al", "As", "As", "As", "K", "In", "As", "As", "As", "In", "In", "K", "K", "K", "K", "K", "As", "As", "K", "K", "K", "K", "K", "K", "K", "K", "K", "K"], "cartesian_positions_angstrom": [[-4.54, 6.304, -15.301], [-8.429, 4.991, -13.851], [-6.424, 6.326, -13.864], [-7.625, 9.875, -12.718], [-3.849, 4.383, -12.571], [0.614, 4.389, -12.516], [-3.651, 8.183, -12.414], [-1.956, 1.788, -11.893], [-8.484, 6.001, -11.584], [-10.409, 7.501, -11.664], [-6.348, 7.099, -11.531], [-0.08, 0.781, -10.914], [-0.697, 7.151, -10.592], [-8.472, 4.607, -9.451], [-3.996, 4.682, -9.422], [0.02, 4.538, -9.301], [-8.311, 10.554, -9.414], [-1.996, 2.914, -9.38], [-10.386, 8.888, -9.358], [-6.292, 8.771, -9.431], [-6.218, 3.583, -8.745], [0.053, 5.829, -7.262], [-4.127, 5.888, -7.287], [-8.367, 5.898, -7.278], [-8.308, 11.802, -7.254], [-6.254, 7.224, -7.312], [-2.045, 7.267, -7.329], [-10.39, 7.272, -7.29], [-2.073, 1.327, -7.279], [-8.311, 4.554, -5.194], [-4.156, 4.554, -5.194], [-8.311, 10.455, -5.194], [0.0, 4.554, -5.194], [-6.233, 8.852, -5.194], [-6.233, 2.951, -5.194], [2.078, 2.951, -5.194], [-2.078, 2.951, -5.194], [-8.311, 5.901, -3.117], [-6.233, 7.249, -3.117], [-4.156, 5.901, -3.117], [-2.078, 7.249, -3.117], [4.156, 5.901, -3.117], [-10.389, 7.249, -3.117], [0.0, 5.901, -3.117], [-2.078, 1.348, -3.117], [-8.311, 4.554, -1.039], [-4.156, 4.554, -1.039], [-8.311, 10.455, -1.039], [0.0, 4.554, -1.039], [-6.233, 8.852, -1.039], [-6.233, 2.951, -1.039], [2.078, 2.951, -1.039], [-2.078, 2.951, -1.039], [-8.311, 5.901, 1.039], [-6.233, 7.249, 1.039], [-4.156, 5.901, 1.039], [-2.078, 7.249, 1.039], [4.156, 5.901, 1.039], [-10.389, 7.249, 1.039], [0.0, 5.901, 1.039], [-2.078, 1.348, 1.039], [-8.311, 4.554, 3.117], [-4.156, 4.554, 3.117], [-8.311, 10.455, 3.117], [0.0, 4.554, 3.117], [-6.233, 8.852, 3.117], [-6.233, 2.951, 3.117], [2.078, 2.951, 3.117], [-2.078, 2.951, 3.117], [-8.311, 5.901, 5.194], [-6.233, 7.249, 5.194], [-4.156, 5.901, 5.194], [-2.078, 7.249, 5.194], [4.156, 5.901, 5.194], [-10.389, 7.249, 5.194], [0.0, 5.901, 5.194], [-2.078, 1.348, 5.194], [-8.304, 10.386, 7.175], [-4.16, 4.624, 7.239], [-8.331, 4.557, 7.295], [-0.08, 4.558, 7.315], [-6.21, 8.776, 7.311], [-10.446, 8.842, 7.34], [-2.067, 8.873, 7.356], [-2.356, 2.725, 7.436], [0.587, 6.506, 8.861], [-8.04, 11.511, 9.332], [-3.87, 5.836, 9.364], [-8.332, 5.877, 9.419], [-6.152, 7.148, 9.458], [-1.806, 7.352, 9.518], [-10.35, 7.38, 9.578], [-0.586, 3.13, 10.248], [-6.698, 9.51, 10.6], [2.301, 5.883, 10.609], [-3.598, 4.484, 11.339], [-8.402, 4.504, 11.479], [-5.869, 3.294, 11.673], [-9.766, 9.415, 11.942], [-0.684, 5.726, 12.19], [-4.274, 7.393, 12.336], [-11.323, 6.206, 12.649], [-7.43, 6.991, 12.931], [-2.363, 2.055, 13.142], [0.751, 3.278, 13.973], [-1.62, 8.121, 14.156], [-8.919, 9.268, 15.617], [0.052, 1.667, 16.841], [-0.092, 5.957, 15.931], [-3.832, 4.856, 14.835], [-3.999, 9.773, 15.488], [2.045, 4.302, 19.857], [-1.922, 4.175, 19.51], [-1.995, 8.339, 20.588], [-6.064, 6.844, 18.815], [-10.277, 5.397, 19.572]]}}, {"contact_face": "(110)", "contact_strains_percent": [-4.3, -4.7], "area_angstrom2": 73.6, "formula": "Al18As40In18K15", "electron_barrier_eV": 0.05, "hole_barrier_eV": 1.31, "interface_energy_J_per_m2": -0.18, "rough_electron_barriers_at_the_semiconductors_upper_and_lower_faces_from_the_field_in_its_middle_eV": [0.33, -0.23], "k_mesh": [4, 4, 1], "largest_force_eV_per_angstrom": 0.079, "relaxation_settled": true, "thickest_mixed_layer_angstrom": 1.7, "contact_atoms": 15, "contact_atoms_over_3.6_angstrom_from_the_semiconductors": 2, "structure_from_the_learned_potential": {"lattice_angstrom": [[4.156, 5.901, 0.0], [-8.311, 5.901, 0.0], [0.137, -2.459, 36.995]], "species": ["As", "As", "K", "Al", "K", "K", "As", "As", "As", "In", "In", "In", "Al", "Al", "As", "Al", "As", "As", "As", "As", "As", "In", "In", "In", "Al", "As", "Al", "As", "Al", "As", "As", "As", "As", "In", "In", "In", "Al", "As", "Al", "As", "Al", "As", "As", "As", "As", "In", "In", "In", "Al", "As", "Al", "As", "Al", "As", "As", "As", "As", "In", "In", "In", "Al", "Al", "As", "Al", "As", "As", "As", "In", "As", "In", "In", "As", "Al", "As", "Al", "As", "As", "K", "K", "K", "K", "As", "As", "K", "K", "K", "K", "K", "K", "K", "K"], "cartesian_positions_angstrom": [[-2.336, 3.097, -12.379], [-6.323, 8.391, -12.176], [-6.079, 5.217, -11.818], [-0.132, 3.318, -11.564], [2.294, 5.896, -11.504], [-2.085, 6.46, -11.024], [0.063, 4.556, -9.395], [-4.177, 4.779, -9.325], [-4.11, 10.544, -9.396], [-2.216, 3.096, -9.44], [-6.093, 8.816, -9.449], [-2.042, 9.295, -8.66], [-4.168, 11.796, -7.276], [0.069, 5.871, -7.261], [2.078, 7.285, -7.409], [-4.207, 5.934, -7.192], [-6.259, 7.282, -7.328], [-2.046, 7.161, -7.278], [-4.156, 4.554, -5.194], [-4.156, 10.455, -5.194], [0.0, 4.554, -5.194], [-2.078, 8.852, -5.194], [2.078, 2.951, -5.194], [-2.078, 2.951, -5.194], [-4.156, 5.901, -3.117], [-2.078, 7.249, -3.117], [4.156, 5.901, -3.117], [-6.233, 7.249, -3.117], [0.0, 5.901, -3.117], [2.078, 7.249, -3.117], [-4.156, 4.554, -1.039], [-4.156, 10.455, -1.039], [0.0, 4.554, -1.039], [-2.078, 8.852, -1.039], [2.078, 2.951, -1.039], [-2.078, 2.951, -1.039], [-4.156, 5.901, 1.039], [-2.078, 7.249, 1.039], [4.156, 5.901, 1.039], [-6.233, 7.249, 1.039], [0.0, 5.901, 1.039], [2.078, 7.249, 1.039], [-4.156, 4.554, 3.117], [-4.156, 10.455, 3.117], [0.0, 4.554, 3.117], [-2.078, 8.852, 3.117], [-6.233, 8.852, 3.117], [-2.078, 2.951, 3.117], [-4.156, 5.901, 5.194], [-2.078, 7.249, 5.194], [4.156, 5.901, 5.194], [-6.233, 7.249, 5.194], [0.0, 5.901, 5.194], [2.078, 7.249, 5.194], [-4.146, 10.445, 7.225], [-0.016, 4.53, 7.228], [-4.15, 4.549, 7.317], [-6.227, 8.861, 7.244], [-2.093, 2.918, 7.322], [-2.074, 8.835, 7.307], [-4.138, 11.853, 9.225], [-0.048, 5.836, 9.305], [-6.187, 7.245, 9.308], [-4.141, 5.851, 9.44], [2.037, 7.208, 9.425], [-2.094, 7.251, 9.432], [-4.086, 10.492, 11.278], [1.992, 3.148, 11.193], [-0.087, 4.64, 11.379], [-1.991, 2.846, 11.587], [-2.033, 8.809, 11.564], [-4.131, 4.533, 11.637], [0.058, 0.624, 12.76], [-6.269, 7.656, 13.446], [-4.348, 6.202, 13.582], [-2.112, 7.078, 13.651], [2.399, 7.205, 14.075], [-4.193, 9.669, 14.535], [-0.081, 4.647, 14.391], [0.068, 9.003, 14.63], [-7.443, 7.084, 16.251], [-2.397, 7.514, 16.153], [-4.236, 5.848, 16.19], [-1.469, 9.779, 18.455], [-5.007, 8.265, 18.636], [1.489, 6.678, 17.481], [-1.852, 4.986, 18.404], [-4.123, 10.908, 22.207], [-0.002, 2.999, 22.02], [0.312, 7.322, 21.804], [-4.056, 6.029, 22.33]]}, "structure_relaxed_in_r2scan": {"lattice_angstrom": [[4.156, 5.901, 0.0], [-8.311, 5.901, 0.0], [0.172, -2.497, 37.07]], "species": ["As", "As", "K", "Al", "K", "K", "As", "As", "As", "In", "In", "In", "Al", "Al", "As", "Al", "As", "As", "As", "As", "As", "In", "In", "In", "Al", "As", "Al", "As", "Al", "As", "As", "As", "As", "In", "In", "In", "Al", "As", "Al", "As", "Al", "As", "As", "As", "As", "In", "In", "In", "Al", "As", "Al", "As", "Al", "As", "As", "As", "As", "In", "In", "In", "Al", "Al", "As", "Al", "As", "As", "As", "In", "As", "In", "In", "As", "Al", "As", "Al", "As", "As", "K", "K", "K", "K", "As", "As", "K", "K", "K", "K", "K", "K", "K", "K"], "cartesian_positions_angstrom": [[-2.324, 3.114, -12.368], [-6.314, 8.352, -12.108], [-6.074, 5.158, -11.869], [-0.12, 3.332, -11.597], [2.32, 5.892, -11.584], [-2.095, 6.459, -11.155], [0.048, 4.576, -9.399], [-4.17, 4.769, -9.333], [-4.129, 10.555, -9.376], [-2.216, 3.059, -9.475], [-6.112, 8.82, -9.444], [-2.048, 9.255, -8.714], [-4.169, 11.796, -7.282], [0.07, 5.867, -7.286], [2.079, 7.289, -7.365], [-4.212, 5.92, -7.218], [-6.259, 7.28, -7.302], [-2.051, 7.158, -7.242], [-4.156, 4.554, -5.194], [-4.156, 10.455, -5.194], [0.0, 4.554, -5.194], [-2.078, 8.852, -5.194], [2.078, 2.951, -5.194], [-2.078, 2.951, -5.194], [-4.156, 5.901, -3.117], [-2.078, 7.249, -3.117], [4.156, 5.901, -3.117], [-6.233, 7.249, -3.117], [0.0, 5.901, -3.117], [2.078, 7.249, -3.117], [-4.156, 4.554, -1.039], [-4.156, 10.455, -1.039], [0.0, 4.554, -1.039], [-2.078, 8.852, -1.039], [2.078, 2.951, -1.039], [-2.078, 2.951, -1.039], [-4.156, 5.901, 1.039], [-2.078, 7.249, 1.039], [4.156, 5.901, 1.039], [-6.233, 7.249, 1.039], [0.0, 5.901, 1.039], [2.078, 7.249, 1.039], [-4.156, 4.554, 3.117], [-4.156, 10.455, 3.117], [0.0, 4.554, 3.117], [-2.078, 8.852, 3.117], [-6.233, 8.852, 3.117], [-2.078, 2.951, 3.117], [-4.156, 5.901, 5.194], [-2.078, 7.249, 5.194], [4.156, 5.901, 5.194], [-6.233, 7.249, 5.194], [0.0, 5.901, 5.194], [2.078, 7.249, 5.194], [-4.148, 10.444, 7.225], [-0.016, 4.528, 7.222], [-4.152, 4.55, 7.306], [-6.229, 8.855, 7.259], [-2.093, 2.919, 7.325], [-2.076, 8.834, 7.314], [-4.148, 11.843, 9.244], [-0.042, 5.834, 9.312], [-6.195, 7.241, 9.312], [-4.144, 5.851, 9.442], [2.036, 7.218, 9.41], [-2.092, 7.25, 9.416], [-4.108, 10.479, 11.289], [1.971, 3.131, 11.225], [-0.092, 4.645, 11.38], [-2.004, 2.85, 11.604], [-2.038, 8.816, 11.549], [-4.131, 4.543, 11.623], [0.05, 0.634, 12.745], [-6.275, 7.611, 13.462], [-4.306, 6.215, 13.578], [-2.055, 7.055, 13.581], [2.381, 7.258, 13.997], [-4.214, 9.664, 14.581], [-0.063, 4.649, 14.44], [0.056, 8.998, 14.679], [-7.492, 7.153, 16.312], [-2.356, 7.475, 16.086], [-4.279, 5.878, 16.15], [-1.487, 9.782, 18.431], [-4.897, 8.22, 18.606], [1.491, 6.664, 17.471], [-1.934, 5.018, 18.373], [-4.069, 10.912, 22.246], [0.029, 3.062, 21.99], [0.349, 7.303, 21.861], [-4.088, 6.036, 22.382]]}}], "notes_on_the_results": {"notes": ["in cell 2 the two interfaces together are rich in the semiconductor's anions, as the search could choose among a face's endings and add atoms; a real contact with fewer to draw on could have another barrier", "at electron barriers under 0.08 eV the Fermi level is inside r²SCAN's own conduction band, whose electrons may hold the barrier up", "in all of its cells the two crystals have mixed, so the interface isn't abrupt: the barrier there is that of the mixed layer found, and not of the contact's own crystal and face, and the interface energy includes the heat of that reaction, as far as this thin cell and short search let it go", "the search could add or remove atoms at the chemical potentials given, as if from a reservoir, and the interface energy includes what that gained; had the two crystals been their only source, with pure elements left over or the alloy's proportions shifted, the same cells would give −0.14 J/m², or less if those elements reacted in turn", "in cells 1 and 2 the thin contact has sheared, changed its structure or lost its order, as most atoms in its middle have left its crystal's sites, and the interface energy includes what that gained"]}, "run_times": ["structure search with the learned potential PET-MAD, 2 runs (91 to 116 atoms): 300 to 348 s each on 16 vCPUs (AMD EPYC, Intel Xeon).", "r²SCAN relaxation in our DFT code, 2 runs (91 to 116 atoms): 86 to 185 s each on 16 vCPUs (AMD EPYC).", "r²SCAN single point in our DFT code (116 atoms): 581 s on 16 vCPUs (AMD EPYC).", "r²SCAN single point in our DFT code (91 atoms): 111 s on 16 vCPUs (AMD EPYC)."]}